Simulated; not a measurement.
{"material": "Ti₃Cu₄ on AlP(110)", "family": "metallic compounds on III–V and II–VI semiconductors", "design": {"semiconductor": "AlP", "face": "(110)", "contact": "Ti3Cu4"}, "name": "Ti₃Cu₄ on AlP(110)", "semiconductor": "AlP", "semiconductor_face": "(110)", "contact": "Ti3Cu4", "contact_structure": "relaxed from COD 1525233", "contact_space_group": "I4/mmm", "spin": "none, so any magnetic order is left out", "terminating_element": null, "segregated_element": null, "method": "Periodic cells of alternating semiconductor and contact, each with two interfaces and its own orientation of the contact, which takes the strain. The learned potential PET-MAD chose each cell's endings and arrangement. Our DFT code then relaxed all but the semiconductor's middle in r²SCAN (PAW, 480 eV). A barrier joins r²SCAN's Fermi level to the bulk's HSE06 band edges through the electrostatic potential in that middle, with spin–orbit coupling in the valence edge. It and the interface energy are means of the cell's two interfaces. The interface energy is against the bulk semiconductor and the strained contact, whose strain energy is the learned potential's, at the chemical potentials given, which are in the middle of any range that is left free, and against the pure element for any added atoms. That with no reservoir has each cell at the potentials that favour it least, of those that the two crystals allow. A relaxation has settled once its forces are under 0.12 eV/Å and the next step promises under 0.03 eV, or once they are under 0.35 eV/Å and two steps have gained under 0.03 eV.", "check_against_measurements": {"summary": "This method failed its comparison with measurements on such contacts. Against 47 published barriers of cleanly laid contacts on III–V crystals, nearly all pure metals and two on an antimony-covered face, it was 0.30 eV off (root mean square), and 0.19 eV too low on average. The difference between two contacts on one crystal was 0.22 eV off, which is worse than the 0.17 eV of predicting none, though the difference between two semiconductors under one metal did beat that. These compounds, the ordered alloys and interface energies are unchecked. So these values are this method's, and aren't known to be a real contact's.", "properties": {}}, "notes": ["every interface is clean and at 0 K; the search lets the outer 3 to 4 Å of each crystal mix, which for a reactive metal can take up most or all of the contact, as that may be only 11 Å thick", "the search is short and can miss the lowest arrangement, and the barriers have no image lowering or band bending", "the k-mesh is shifted to leave out the zone's centre, so states at a band's very edge aren't sampled; a negative barrier means that the Fermi level lies in the band, and its size is rough", "VASP supplied the band edges' small steps from the k-mesh to the true extrema, and the spin–orbit shift"], "caution": "Some of these results are doubtful; see the notes after them.", "electron_barrier_eV": 0.38, "hole_barrier_eV": 1.87, "hse06_band_gap_eV": 2.26, "interface_energy_J_per_m2": 0.29, "interface_energy_with_no_reservoir_J_per_m2": 0.89, "values_are": "means over the cells", "cells_without_a_result": 0, "barrier_standard_error_eV": 0.08, "barrier_standard_error_is": "from the 0.14 eV by which such a contact's cells usually scatter", "chemical_potentials_against_the_elements_eV": {"Al": -0.75, "P": -0.75, "Ti": -0.16, "Cu": -0.12}, "cells": [{"contact_face": "(001)", "contact_strains_percent": [1.4, -4.5], "area_angstrom2": 84.7, "formula": "Al52Cu72P58Ti62", "electron_barrier_eV": 0.25, "hole_barrier_eV": 2.01, "interface_energy_J_per_m2": 0.14, "k_mesh": [4, 2, 1], "largest_force_eV_per_angstrom": 0.046, "relaxation_settled": true, "thickest_mixed_layer_angstrom": 3.3, "contact_atoms": 134, "contact_atoms_over_3.6_angstrom_from_the_semiconductors": 90, "structure_from_the_learned_potential": {"lattice_angstrom": [[3.869, 5.472, 0.0], [-11.608, 5.472, 0.0], [2.758, -0.548, 47.406]], "species": ["Cu", "Cu", "Cu", "Cu", "Cu", "Cu", "Cu", "Cu", "Cu", "Cu", "Cu", "Cu", "Cu", "Cu", "Cu", "Cu", "Cu", "Cu", "Ti", "P", "Al", "Ti", "Ti", "Ti", "Ti", "Ti", "P", "Ti", "Ti", "Ti", "P", "P", "P", "P", "P", "P", "P", "Al", "Al", "Al", "Al", "P", "P", "Al", "Al", "P", "Al", "Al", "P", "Al", "Al", "Al", "Al", "P", "P", "P", "P", "Al", "P", "Al", "P", "Al", "P", "Al", "P", "Al", "P", "Al", "P", "Al", "P", "Al", "P", "Al", "P", "Al", "P", "Al", "P", "Al", "P", "Al", "P", "Al", "P", "Al", "P", "Al", "P", "Al", "P", "Al", "P", "Al", "P", "Al", "P", "Al", "P", "Al", "P", "Al", "P", "Al", "P", "Al", "P", "Al", "P", "Al", "P", "Al", "P", "P", "P", "Al", "P", "P", "Al", "Al", "Al", "Al", "Al", "P", "Al", "P", "Al", "P", "P", "Ti", "Al", "P", "P", "Ti", "Ti", "Ti", "Ti", "Ti", "Ti", "Ti", "P", "Al", "Al", "P", "P", "Ti", "Ti", "Ti", "Ti", "Ti", "Ti", "Ti", "Ti", "Ti", "Cu", "Cu", "Cu", "Cu", "Cu", "Cu", "Cu", "Cu", "Cu", "Cu", "Cu", "Cu", "Cu", "Cu", "Cu", "Cu", "Cu", "Cu", "Ti", "Ti", "Ti", "Ti", "Ti", "Ti", "Ti", "Ti", "Ti", "Cu", "Cu", "Cu", "Cu", "Cu", "Cu", "Cu", "Cu", "Cu", "Cu", "Cu", "Cu", "Cu", "Cu", "Cu", "Cu", "Cu", "Cu", "Ti", "Ti", "Ti", "Ti", "Ti", "Ti", "Ti", "Ti", "Ti", "Ti", "Ti", "Ti", "Ti", "Ti", "Ti", "Ti", "Ti", "Ti", "Cu", "Cu", "Cu", "Cu", "Cu", "Cu", "Cu", "Cu", "Cu", "Cu", "Cu", "Cu", "Cu", "Cu", "Cu", "Cu", "Cu", "Cu", "Ti", "Ti", "Ti", "Ti", "Ti", "Ti", "Ti", "Ti", "Ti"], "cartesian_positions_angstrom": [[-1.437, 5.798, -17.741], [-1.893, 3.036, -17.77], [1.411, 5.584, -17.51], [1.089, 2.447, -17.276], [-7.246, 10.598, -16.994], [-4.263, 6.369, -17.28], [-5.118, 3.832, -17.13], [-7.59, 7.95, -16.704], [-6.866, 5.683, -16.404], [-3.758, 8.905, -16.655], [-3.688, 1.983, -16.458], [-0.39, 4.168, -16.255], [-0.965, 1.57, -16.061], [-2.943, 4.436, -16.105], [2.4, 4.077, -15.81], [-9.34, 6.628, -15.63], [-5.46, 7.387, -15.48], [-5.717, 9.712, -15.374], [-2.196, 6.933, -15.639], [-5.972, 3.944, -14.95], [0.818, 5.703, -14.894], [0.622, 2.993, -14.177], [-7.598, 5.484, -13.866], [-7.654, 11.002, -14.116], [-7.702, 8.296, -13.968], [-4.155, 5.412, -13.944], [-1.639, 1.88, -13.744], [-3.848, 8.268, -13.649], [-1.571, 4.42, -13.796], [-4.136, 2.615, -13.854], [-9.553, 6.76, -13.299], [-5.832, 6.942, -13.206], [-2.15, 6.648, -13.167], [-7.748, 9.781, -11.8], [-7.691, 4.254, -11.624], [-0.016, 4.119, -11.738], [-3.832, 4.105, -11.744], [-9.621, 8.341, -11.509], [-1.884, 2.693, -11.476], [-5.819, 8.454, -11.388], [-1.934, 8.264, -11.398], [-9.656, 6.874, -9.663], [-5.783, 6.876, -9.638], [-7.707, 10.963, -9.715], [0.001, 5.418, -9.735], [-1.942, 1.305, -9.628], [-7.716, 5.53, -9.632], [-3.887, 5.45, -9.727], [-1.933, 6.773, -9.618], [-9.662, 8.218, -7.71], [-1.939, 2.729, -7.715], [-5.784, 8.216, -7.69], [-1.936, 8.183, -7.7], [-7.718, 9.582, -7.78], [-7.72, 4.109, -7.74], [-3.88, 4.09, -7.778], [0.0, 4.089, -7.768], [-7.732, 5.473, -5.789], [-5.796, 6.831, -5.794], [-3.87, 5.458, -5.807], [-1.935, 6.821, -5.792], [0.008, -0.001, -5.807], [-9.664, 6.837, -5.805], [0.0, 5.462, -5.806], [-1.935, 1.356, -5.806], [-5.804, 8.208, -3.869], [-7.738, 4.104, -3.869], [-5.804, 2.736, -3.869], [-3.869, 4.104, -3.869], [1.935, 2.736, -3.869], [-7.738, 9.576, -3.869], [-1.935, 2.736, -3.869], [0.0, 4.104, -3.869], [-7.738, 5.472, -1.935], [-5.804, 6.84, -1.935], [-3.869, 5.472, -1.935], [-1.935, 6.84, -1.935], [0.0, 0.0, -1.935], [-9.673, 6.84, -1.935], [0.0, 5.472, -1.935], [-1.935, 1.368, -1.935], [-5.804, 8.208, 0.0], [-7.738, 4.104, 0.0], [-5.804, 2.736, 0.0], [-3.869, 4.104, 0.0], [1.935, 2.736, 0.0], [-7.738, 9.576, 0.0], [-1.935, 2.736, 0.0], [0.0, 4.104, 0.0], [-7.738, 5.472, 1.935], [-5.804, 6.84, 1.935], [-3.869, 5.472, 1.935], [-1.935, 6.84, 1.935], [0.0, 0.0, 1.935], [-9.673, 6.84, 1.935], [0.0, 5.472, 1.935], [-1.935, 1.368, 1.935], [-5.804, 8.208, 3.869], [-7.738, 4.104, 3.869], [-5.804, 2.736, 3.869], [-3.869, 4.104, 3.869], [1.935, 2.736, 3.869], [-7.738, 9.576, 3.869], [-1.935, 2.736, 3.869], [0.0, 4.104, 3.869], [-7.762, 5.498, 5.75], [-5.802, 6.812, 5.767], [-3.841, 5.471, 5.772], [-1.913, 6.828, 5.807], [-0.028, 0.013, 5.804], [-9.691, 6.855, 5.849], [0.005, 5.436, 5.81], [-1.957, 1.372, 5.868], [-7.73, 4.069, 7.67], [-3.805, 4.099, 7.709], [-5.883, 8.312, 7.558], [-0.039, 4.067, 7.77], [-7.794, 9.637, 7.785], [-1.877, 8.244, 7.684], [-9.681, 8.21, 7.809], [-1.927, 2.639, 7.893], [-7.807, 5.629, 9.409], [-3.833, 5.616, 9.478], [-5.795, 6.966, 9.472], [0.003, 5.536, 9.603], [-1.902, 7.108, 9.768], [-7.684, 10.87, 9.864], [-9.759, 6.966, 9.828], [-1.931, 1.331, 9.976], [-3.968, 8.47, 10.553], [-6.624, 8.642, 11.209], [-3.994, 4.343, 11.471], [-0.228, 3.991, 11.476], [-1.965, 5.562, 11.69], [-6.138, 5.763, 11.627], [-9.007, 5.371, 11.692], [-2.231, 2.766, 12.156], [-1.593, 8.175, 12.24], [1.475, 5.504, 12.338], [1.156, 2.266, 12.34], [-7.475, 3.883, 12.793], [-7.478, 10.58, 12.755], [-4.142, 6.909, 12.879], [-7.885, 7.335, 12.875], [-2.005, 6.362, 13.892], [-5.85, 8.659, 13.955], [-3.645, 4.524, 14.076], [-0.497, 4.293, 14.053], [-6.488, 5.598, 14.28], [0.199, 7.129, 14.365], [-9.003, 9.095, 14.369], [-0.876, 1.338, 14.366], [-9.59, 6.261, 14.464], [-3.084, 8.369, 14.928], [-4.604, 6.548, 15.817], [-7.205, 10.197, 15.803], [1.377, 5.29, 15.818], [-2.097, 3.123, 15.844], [0.656, 2.772, 15.866], [-7.587, 7.262, 15.864], [-8.392, 4.689, 15.997], [-4.846, 3.399, 16.03], [-1.846, 6.295, 16.093], [-3.133, 8.091, 17.364], [-3.371, 4.85, 17.23], [0.241, 7.083, 17.162], [-5.798, 8.402, 16.996], [-6.264, 5.201, 17.048], [-8.932, 8.985, 17.112], [-9.676, 6.435, 17.109], [-0.54, 4.51, 17.162], [-0.8, 1.164, 17.056], [-8.24, 4.433, 18.596], [-4.734, 6.635, 18.57], [-5.022, 3.518, 18.638], [-7.225, 10.309, 18.492], [-7.624, 7.194, 18.475], [1.441, 5.354, 18.568], [0.771, 2.594, 18.59], [-1.739, 6.22, 18.648], [-2.083, 3.034, 18.562], [-3.153, 8.105, 19.995], [-3.4, 4.863, 20.011], [0.216, 7.08, 20.01], [-5.982, 8.495, 19.956], [-6.291, 5.262, 19.998], [-8.819, 8.925, 19.96], [-9.558, 6.322, 19.955], [-0.517, 4.465, 20.012], [-0.8, 1.196, 19.981], [-8.274, 4.454, 21.231], [-4.716, 6.693, 21.255], [-5.019, 3.437, 21.249], [-7.232, 10.35, 21.221], [-7.561, 7.099, 21.205], [1.476, 5.254, 21.247], [0.803, 2.622, 21.248], [-1.816, 6.275, 21.261], [-2.111, 3.044, 21.252], [-3.04, 7.977, 22.731], [-3.444, 4.867, 22.702], [0.069, 7.194, 22.712], [-5.97, 8.533, 22.708], [-6.369, 5.387, 22.722], [-8.893, 9.029, 22.715], [-9.423, 6.152, 22.733], [-0.446, 4.315, 22.716], [-0.815, 1.216, 22.698], [-8.124, 4.308, 24.51], [-4.737, 6.728, 24.465], [-5.092, 3.555, 24.468], [-7.251, 10.393, 24.462], [-7.577, 7.243, 24.486], [1.376, 5.372, 24.421], [0.894, 2.464, 24.449], [-1.767, 6.105, 24.45], [-2.178, 3.047, 24.397], [-3.089, 7.966, 25.949], [-3.553, 4.973, 25.926], [0.083, 7.061, 25.903], [-5.974, 8.686, 26.064], [-6.218, 5.323, 26.015], [-8.797, 8.934, 25.88], [-9.324, 6.133, 25.97], [-0.52, 4.323, 25.853], [-0.949, 1.329, 25.848], [-7.92, 4.29, 27.451], [-4.726, 6.835, 27.352], [-5.16, 3.45, 27.267], [-7.332, 10.538, 27.15], [-7.4, 7.039, 27.319], [1.4, 5.234, 27.082], [0.868, 2.468, 27.08], [-1.848, 6.225, 27.243], [-2.358, 3.151, 27.054], [-9.384, 6.098, 28.602], [-5.946, 8.612, 28.737], [-6.187, 5.439, 29.174], [-0.995, 1.333, 28.425], [-8.85, 9.006, 28.423], [0.04, 7.243, 28.608], [-0.575, 4.223, 28.446], [-2.934, 7.903, 29.085], [-3.538, 4.88, 28.56]]}, "structure_relaxed_in_r2scan": {"lattice_angstrom": [[3.869, 5.472, 0.0], [-11.608, 5.472, 0.0], [2.771, -0.575, 47.432]], "species": ["Cu", "Cu", "Cu", "Cu", "Cu", "Cu", "Cu", "Cu", "Cu", "Cu", "Cu", "Cu", "Cu", "Cu", "Cu", "Cu", "Cu", "Cu", "Ti", "P", "Al", "Ti", "Ti", "Ti", "Ti", "Ti", "P", "Ti", "Ti", "Ti", "P", "P", "P", "P", "P", "P", "P", "Al", "Al", "Al", "Al", "P", "P", "Al", "Al", "P", "Al", "Al", "P", "Al", "Al", "Al", "Al", "P", "P", "P", "P", "Al", "P", "Al", "P", "Al", "P", "Al", "P", "Al", "P", "Al", "P", "Al", "P", "Al", "P", "Al", "P", "Al", "P", "Al", "P", "Al", "P", "Al", "P", "Al", "P", "Al", "P", "Al", "P", "Al", "P", "Al", "P", "Al", "P", "Al", "P", "Al", "P", "Al", "P", "Al", "P", "Al", "P", "Al", "P", "Al", "P", "Al", "P", "Al", "P", "P", "P", "Al", "P", "P", "Al", "Al", "Al", "Al", "Al", "P", "Al", "P", "Al", "P", "P", "Ti", "Al", "P", "P", "Ti", "Ti", "Ti", "Ti", "Ti", "Ti", "Ti", "P", "Al", "Al", "P", "P", "Ti", "Ti", "Ti", "Ti", "Ti", "Ti", "Ti", "Ti", "Ti", "Cu", "Cu", "Cu", "Cu", "Cu", "Cu", "Cu", "Cu", "Cu", "Cu", "Cu", "Cu", "Cu", "Cu", "Cu", "Cu", "Cu", "Cu", "Ti", "Ti", "Ti", "Ti", "Ti", "Ti", "Ti", "Ti", "Ti", "Cu", "Cu", "Cu", "Cu", "Cu", "Cu", "Cu", "Cu", "Cu", "Cu", "Cu", "Cu", "Cu", "Cu", "Cu", "Cu", "Cu", "Cu", "Ti", "Ti", "Ti", "Ti", "Ti", "Ti", "Ti", "Ti", "Ti", "Ti", "Ti", "Ti", "Ti", "Ti", "Ti", "Ti", "Ti", "Ti", "Cu", "Cu", "Cu", "Cu", "Cu", "Cu", "Cu", "Cu", "Cu", "Cu", "Cu", "Cu", "Cu", "Cu", "Cu", "Cu", "Cu", "Cu", "Ti", "Ti", "Ti", "Ti", "Ti", "Ti", "Ti", "Ti", "Ti"], "cartesian_positions_angstrom": [[-1.422, 5.829, -17.758], [-1.879, 3.034, -17.762], [1.422, 5.603, -17.501], [1.065, 2.482, -17.264], [-7.273, 10.625, -16.973], [-4.261, 6.395, -17.253], [-5.122, 3.844, -17.135], [-7.606, 7.896, -16.744], [-6.941, 5.604, -16.4], [-3.753, 8.817, -16.574], [-3.667, 1.988, -16.46], [-0.415, 4.202, -16.242], [-0.952, 1.594, -16.054], [-2.955, 4.455, -16.117], [2.406, 4.071, -15.826], [-9.386, 6.635, -15.633], [-5.523, 7.344, -15.489], [-5.727, 9.695, -15.402], [-2.13, 6.889, -15.631], [-5.972, 3.91, -14.931], [0.818, 5.706, -14.886], [0.62, 2.994, -14.197], [-7.616, 5.437, -13.873], [-7.646, 11.016, -14.119], [-7.688, 8.286, -14.061], [-4.168, 5.393, -13.942], [-1.63, 1.867, -13.747], [-3.899, 8.244, -13.667], [-1.643, 4.378, -13.751], [-4.104, 2.62, -13.868], [-9.542, 6.746, -13.309], [-5.86, 6.91, -13.203], [-2.145, 6.65, -13.158], [-7.759, 9.779, -11.807], [-7.695, 4.24, -11.63], [-0.001, 4.134, -11.754], [-3.81, 4.114, -11.733], [-9.618, 8.336, -11.545], [-1.855, 2.699, -11.476], [-5.84, 8.449, -11.433], [-1.919, 8.265, -11.434], [-9.655, 6.876, -9.682], [-5.786, 6.883, -9.655], [-7.71, 10.959, -9.739], [-0.002, 5.428, -9.76], [-1.94, 1.311, -9.626], [-7.716, 5.528, -9.652], [-3.879, 5.459, -9.753], [-1.932, 6.796, -9.619], [-9.666, 8.218, -7.736], [-1.94, 2.737, -7.73], [-5.788, 8.216, -7.711], [-1.931, 8.194, -7.713], [-7.722, 9.587, -7.782], [-7.723, 4.114, -7.742], [-3.877, 4.106, -7.78], [-0.001, 4.1, -7.776], [-7.734, 5.474, -5.802], [-5.797, 6.839, -5.792], [-3.869, 5.46, -5.82], [-1.934, 6.829, -5.788], [0.004, -0.002, -5.822], [-9.668, 6.845, -5.806], [-0.0, 5.461, -5.822], [-1.936, 1.364, -5.802], [-5.804, 8.208, -3.869], [-7.738, 4.104, -3.869], [-5.804, 2.736, -3.869], [-3.869, 4.104, -3.869], [1.935, 2.736, -3.869], [-7.738, 9.576, -3.869], [-1.935, 2.736, -3.869], [0.0, 4.104, -3.869], [-7.738, 5.472, -1.935], [-5.804, 6.84, -1.935], [-3.869, 5.472, -1.935], [-1.935, 6.84, -1.935], [0.0, 0.0, -1.935], [-9.673, 6.84, -1.935], [0.0, 5.472, -1.935], [-1.935, 1.368, -1.935], [-5.804, 8.208, 0.0], [-7.738, 4.104, 0.0], [-5.804, 2.736, 0.0], [-3.869, 4.104, 0.0], [1.935, 2.736, 0.0], [-7.738, 9.576, 0.0], [-1.935, 2.736, 0.0], [0.0, 4.104, 0.0], [-7.738, 5.472, 1.935], [-5.804, 6.84, 1.935], [-3.869, 5.472, 1.935], [-1.935, 6.84, 1.935], [0.0, 0.0, 1.935], [-9.673, 6.84, 1.935], [0.0, 5.472, 1.935], [-1.935, 1.368, 1.935], [-5.804, 8.208, 3.869], [-7.738, 4.104, 3.869], [-5.804, 2.736, 3.869], [-3.869, 4.104, 3.869], [1.935, 2.736, 3.869], [-7.738, 9.576, 3.869], [-1.935, 2.736, 3.869], [0.0, 4.104, 3.869], [-7.763, 5.513, 5.757], [-5.798, 6.821, 5.76], [-3.841, 5.475, 5.781], [-1.913, 6.839, 5.809], [-0.029, 0.017, 5.814], [-9.695, 6.867, 5.845], [0.009, 5.441, 5.829], [-1.955, 1.384, 5.853], [-7.738, 4.077, 7.646], [-3.807, 4.108, 7.704], [-5.88, 8.312, 7.572], [-0.033, 4.08, 7.779], [-7.789, 9.635, 7.768], [-1.883, 8.257, 7.702], [-9.681, 8.208, 7.837], [-1.92, 2.643, 7.901], [-7.841, 5.582, 9.434], [-3.838, 5.627, 9.48], [-5.835, 6.934, 9.443], [0.01, 5.517, 9.658], [-1.896, 7.121, 9.773], [-7.672, 10.851, 9.865], [-9.758, 6.973, 9.86], [-1.912, 1.294, 9.91], [-4.03, 8.409, 10.57], [-6.686, 8.602, 11.216], [-3.949, 4.225, 11.383], [-0.235, 3.992, 11.525], [-2.031, 5.544, 11.64], [-6.056, 5.701, 11.601], [-9.012, 5.323, 11.709], [-2.202, 2.665, 12.119], [-1.568, 8.152, 12.206], [1.434, 5.473, 12.501], [1.157, 2.28, 12.412], [-7.458, 3.846, 12.772], [-7.501, 10.602, 12.762], [-4.189, 6.9, 12.94], [-7.816, 7.274, 12.922], [-2.017, 6.339, 13.849], [-5.837, 8.735, 13.984], [-3.667, 4.494, 13.946], [-0.532, 4.271, 14.091], [-6.464, 5.524, 14.268], [0.18, 7.165, 14.357], [-8.966, 9.091, 14.384], [-0.867, 1.334, 14.38], [-9.537, 6.217, 14.416], [-3.035, 8.334, 14.926], [-4.647, 6.592, 15.793], [-7.183, 10.221, 15.827], [1.369, 5.302, 15.786], [-2.127, 3.133, 15.864], [0.693, 2.746, 15.838], [-7.558, 7.247, 15.868], [-8.36, 4.656, 16.008], [-4.826, 3.477, 15.992], [-1.831, 6.239, 16.052], [-3.12, 8.09, 17.341], [-3.401, 4.911, 17.22], [0.198, 7.089, 17.132], [-5.826, 8.433, 17.021], [-6.26, 5.232, 17.06], [-8.921, 9.0, 17.098], [-9.637, 6.429, 17.089], [-0.52, 4.49, 17.133], [-0.789, 1.158, 17.054], [-8.235, 4.45, 18.615], [-4.735, 6.66, 18.582], [-5.026, 3.527, 18.64], [-7.211, 10.321, 18.509], [-7.632, 7.205, 18.491], [1.431, 5.366, 18.552], [0.776, 2.602, 18.568], [-1.738, 6.22, 18.644], [-2.098, 3.043, 18.546], [-3.134, 8.096, 20.004], [-3.389, 4.867, 20.018], [0.192, 7.108, 20.01], [-5.965, 8.496, 19.987], [-6.3, 5.292, 20.01], [-8.854, 8.963, 19.958], [-9.556, 6.32, 19.971], [-0.505, 4.453, 20.0], [-0.79, 1.194, 19.977], [-8.24, 4.423, 21.258], [-4.7, 6.688, 21.264], [-5.041, 3.495, 21.265], [-7.231, 10.342, 21.233], [-7.598, 7.155, 21.222], [1.442, 5.31, 21.249], [0.821, 2.594, 21.253], [-1.786, 6.245, 21.272], [-2.102, 3.037, 21.246], [-3.024, 7.962, 22.749], [-3.426, 4.876, 22.73], [0.06, 7.238, 22.728], [-5.968, 8.532, 22.746], [-6.385, 5.432, 22.751], [-8.916, 9.06, 22.734], [-9.413, 6.134, 22.759], [-0.431, 4.304, 22.725], [-0.808, 1.218, 22.715], [-8.113, 4.288, 24.515], [-4.717, 6.723, 24.474], [-5.105, 3.599, 24.461], [-7.245, 10.381, 24.467], [-7.609, 7.274, 24.497], [1.352, 5.413, 24.421], [0.895, 2.457, 24.447], [-1.733, 6.1, 24.449], [-2.16, 3.046, 24.406], [-3.027, 7.915, 25.978], [-3.521, 4.956, 25.935], [0.053, 7.148, 25.924], [-5.982, 8.654, 26.066], [-6.268, 5.384, 26.04], [-8.863, 9.014, 25.888], [-9.326, 6.111, 25.978], [-0.481, 4.282, 25.879], [-0.923, 1.298, 25.858], [-7.942, 4.254, 27.427], [-4.71, 6.828, 27.36], [-5.161, 3.513, 27.276], [-7.321, 10.531, 27.184], [-7.432, 7.082, 27.349], [1.363, 5.286, 27.116], [0.884, 2.434, 27.12], [-1.796, 6.167, 27.256], [-2.326, 3.152, 27.091], [-9.36, 6.072, 28.623], [-5.935, 8.591, 28.769], [-6.182, 5.393, 29.188], [-1.005, 1.349, 28.444], [-8.849, 9.016, 28.449], [0.033, 7.274, 28.642], [-0.56, 4.212, 28.525], [-2.897, 7.909, 29.096], [-3.536, 4.902, 28.598]]}}, {"contact_face": "(001)", "contact_strains_percent": [1.4, -4.5], "area_angstrom2": 84.7, "formula": "Al57Cu36P63Ti45", "electron_barrier_eV": 0.52, "hole_barrier_eV": 1.74, "interface_energy_J_per_m2": 0.32, "rough_electron_barriers_at_the_semiconductors_upper_and_lower_faces_from_the_field_in_its_middle_eV": [0.35, 0.69], "k_mesh": [4, 4, 1], "largest_force_eV_per_angstrom": 0.11, "relaxation_settled": true, "thickest_mixed_layer_angstrom": 0.0, "contact_atoms": 81, "contact_atoms_over_3.6_angstrom_from_the_semiconductors": 53, "structure_from_the_learned_potential": {"lattice_angstrom": [[7.738, 5.472, 0.0], [-7.738, 5.472, 0.0], [-4.185, -1.479, 41.957]], "species": ["Cu", "Cu", "Cu", "Cu", "Cu", "Cu", "Cu", "Cu", "Cu", "Ti", "Ti", "Ti", "Ti", "Ti", "Ti", "Ti", "Ti", "Ti", "Ti", "Ti", "Ti", "Ti", "Ti", "Ti", "Ti", "Ti", "Ti", "P", "P", "P", "P", "P", "Al", "Al", "P", "Al", "Al", "Al", "Al", "Al", "P", "P", "P", "Al", "P", "P", "P", "P", "Al", "P", "Al", "Al", "Al", "Al", "Al", "Al", "Al", "P", "P", "P", "P", "Al", "P", "Al", "P", "Al", "P", "Al", "P", "Al", "P", "Al", "P", "Al", "P", "Al", "P", "Al", "P", "Al", "P", "Al", "P", "Al", "P", "Al", "P", "Al", "P", "Al", "P", "Al", "P", "Al", "P", "Al", "P", "Al", "P", "Al", "P", "Al", "P", "Al", "P", "Al", "P", "Al", "P", "Al", "P", "Al", "P", "Al", "P", "Al", "P", "P", "P", "P", "P", "Al", "Al", "Al", "Al", "Al", "Al", "P", "P", "Al", "Al", "P", "P", "Al", "Al", "Al", "P", "P", "P", "P", "Al", "P", "P", "P", "P", "P", "Al", "Ti", "Ti", "Ti", "Ti", "Ti", "Ti", "Ti", "Ti", "Ti", "Ti", "Ti", "Ti", "Ti", "Ti", "Ti", "Ti", "Ti", "Ti", "Cu", "Cu", "Cu", "Cu", "Cu", "Cu", "Cu", "Cu", "Cu", "Cu", "Cu", "Cu", "Cu", "Cu", "Cu", "Cu", "Cu", "Cu", "Ti", "Ti", "Ti", "Ti", "Ti", "Ti", "Ti", "Ti", "Ti", "Cu", "Cu", "Cu", "Cu", "Cu", "Cu", "Cu", "Cu", "Cu"], "cartesian_positions_angstrom": [[-0.481, 1.714, -18.93], [-3.153, 3.501, -18.865], [-5.722, 5.309, -18.851], [5.469, 4.691, -18.853], [-3.85, 7.858, -18.856], [1.216, 4.194, -18.851], [2.857, 6.584, -18.792], [-1.426, 6.049, -18.793], [0.33, 8.4, -18.768], [1.676, 2.014, -17.554], [-0.958, 3.815, -17.508], [5.11, 6.845, -17.487], [-3.565, 5.668, -17.443], [-0.125, 10.534, -17.406], [3.373, 4.457, -17.307], [0.687, 6.286, -17.314], [2.485, 8.731, -17.281], [-1.846, 8.164, -17.19], [-5.723, 5.515, -15.654], [-0.424, 1.753, -15.653], [-1.603, 5.928, -15.635], [1.176, 3.963, -15.661], [-2.836, 3.296, -15.621], [-4.042, 7.712, -15.438], [5.571, 4.938, -15.425], [0.337, 8.456, -15.43], [2.81, 6.637, -15.571], [3.327, 4.494, -14.772], [0.584, 6.103, -14.751], [2.646, 8.892, -14.678], [-1.861, 8.104, -14.353], [1.582, 1.865, -13.889], [-0.83, 4.116, -13.804], [-3.542, 5.181, -13.761], [5.744, 6.987, -13.588], [0.037, 10.88, -13.561], [3.603, 6.017, -12.872], [-1.89, 8.368, -11.838], [2.2, 8.09, -11.704], [1.877, 2.752, -11.655], [0.174, 9.526, -11.639], [-3.788, 4.204, -11.571], [-0.057, 4.075, -11.567], [-1.959, 2.691, -11.435], [3.838, 4.114, -11.5], [-1.931, 6.944, -9.839], [1.947, 6.848, -9.667], [-5.802, 6.852, -9.716], [-0.034, 5.545, -9.701], [5.804, 6.731, -9.602], [0.056, 10.894, -9.667], [-3.837, 5.544, -9.653], [3.834, 5.418, -9.54], [-1.922, 8.208, -7.79], [1.954, 8.217, -7.731], [1.907, 2.736, -7.75], [-1.921, 2.733, -7.726], [-0.011, 4.136, -7.778], [-3.846, 4.123, -7.75], [0.016, 9.565, -7.725], [3.861, 4.058, -7.655], [-3.864, 5.478, -5.803], [1.942, 6.841, -5.807], [-0.001, 0.0, -5.794], [-1.925, 6.843, -5.838], [0.003, 5.471, -5.808], [-1.931, 1.37, -5.798], [3.872, 5.478, -5.774], [1.926, 1.366, -5.817], [-1.935, 8.208, -3.869], [-3.869, 4.104, -3.869], [1.935, 2.736, -3.869], [0.0, 9.576, -3.869], [1.935, 8.208, -3.869], [0.0, 4.104, -3.869], [-1.935, 2.736, -3.869], [3.869, 4.104, -3.869], [-7.738, 5.472, -1.935], [-1.935, 6.84, -1.935], [3.869, 5.472, -1.935], [1.935, 1.368, -1.935], [-3.869, 5.472, -1.935], [1.935, 6.84, -1.935], [0.0, 5.472, -1.935], [-1.935, 1.368, -1.935], [1.935, 2.736, 0.0], [0.0, 9.576, 0.0], [-1.935, 2.736, 0.0], [3.869, 4.104, 0.0], [-1.935, 8.208, 0.0], [-3.869, 4.104, 0.0], [1.935, 8.208, 0.0], [0.0, 4.104, 0.0], [3.869, 5.472, 1.935], [1.935, 1.368, 1.935], [0.0, 5.472, 1.935], [-1.935, 1.368, 1.935], [-7.738, 5.472, 1.935], [-1.935, 6.84, 1.935], [-3.869, 5.472, 1.935], [1.935, 6.84, 1.935], [-1.935, 2.736, 3.869], [3.869, 4.104, 3.869], [1.935, 8.208, 3.869], [0.0, 4.104, 3.869], [1.935, 2.736, 3.869], [0.0, 9.576, 3.869], [-1.935, 8.208, 3.869], [-3.869, 4.104, 3.869], [-0.01, 5.467, 5.788], [-1.936, 1.352, 5.821], [-3.87, 5.463, 5.789], [1.923, 6.832, 5.813], [3.861, 5.468, 5.807], [-5.799, 6.831, 5.798], [0.002, -0.007, 5.806], [-1.941, 6.834, 5.795], [-3.871, 4.072, 7.721], [-0.014, 4.075, 7.72], [-0.005, 9.583, 7.772], [3.86, 4.109, 7.775], [-1.936, 8.232, 7.682], [1.93, 2.726, 7.71], [1.923, 8.196, 7.732], [-1.947, 2.7, 7.757], [-3.863, 5.479, 9.597], [-0.014, 5.468, 9.608], [-1.939, 6.828, 9.584], [-5.825, 6.778, 9.615], [3.877, 5.444, 9.733], [-0.039, 10.928, 9.73], [1.937, 6.791, 9.676], [5.783, 6.849, 9.767], [-1.936, 8.208, 11.446], [1.947, 8.284, 11.471], [1.908, 2.702, 11.466], [-0.008, 4.09, 11.528], [-3.887, 4.224, 11.583], [-0.028, 9.591, 11.707], [3.817, 4.106, 11.748], [-2.003, 2.725, 11.742], [0.804, 5.178, 13.352], [5.396, 6.329, 13.432], [-5.946, 6.75, 13.449], [-1.92, 7.021, 13.532], [2.56, 7.734, 13.714], [-3.725, 5.394, 13.776], [-4.02, 8.16, 13.853], [1.413, 9.822, 13.913], [-1.593, 9.523, 13.982], [3.152, 5.445, 14.01], [0.326, 7.329, 14.532], [-2.985, 2.814, 14.64], [-0.322, 1.009, 14.684], [-1.198, 4.919, 14.711], [1.247, 3.3, 14.777], [-5.708, 6.535, 16.059], [-1.941, 7.314, 16.09], [5.2, 5.951, 16.118], [2.527, 7.816, 16.204], [-0.006, 9.637, 16.239], [3.471, 3.693, 16.328], [-3.448, 4.793, 16.387], [0.913, 5.408, 16.413], [-0.882, 2.959, 16.535], [-0.243, 0.799, 17.672], [0.288, 7.51, 17.678], [-3.136, 2.592, 17.74], [1.371, 3.141, 17.735], [-1.3, 5.237, 17.758], [-5.629, 4.474, 17.734], [-2.1, 9.36, 17.75], [3.14, 5.789, 17.792], [-3.838, 6.983, 17.799], [5.325, 6.022, 18.966], [-0.883, 2.985, 19.055], [0.915, 5.367, 19.011], [0.013, 9.63, 19.046], [-5.928, 6.56, 19.008], [3.476, 3.624, 19.042], [2.444, 7.85, 18.982], [-3.455, 4.79, 19.024], [-1.748, 7.285, 19.042], [-2.134, 9.376, 20.456], [-0.346, 0.863, 20.416], [1.317, 3.255, 20.407], [0.401, 7.495, 20.432], [-5.591, 4.482, 20.456], [-3.844, 6.927, 20.463], [3.062, 5.746, 20.419], [-3.037, 2.659, 20.41], [-1.298, 5.106, 20.437], [5.272, 6.039, 21.815], [-0.856, 3.0, 21.839], [0.871, 5.352, 21.824], [-0.0, 9.661, 21.858], [-5.928, 6.63, 21.86], [3.428, 3.561, 21.84], [2.558, 7.874, 21.845], [-3.46, 4.804, 21.862], [-1.736, 7.205, 21.876]]}, "structure_relaxed_in_r2scan": {"lattice_angstrom": [[7.738, 5.472, 0.0], [-7.738, 5.472, 0.0], [-4.18, -1.481, 41.938]], "species": ["Cu", "Cu", "Cu", "Cu", "Cu", "Cu", "Cu", "Cu", "Cu", "Ti", "Ti", "Ti", "Ti", "Ti", "Ti", "Ti", "Ti", "Ti", "Ti", "Ti", "Ti", "Ti", "Ti", "Ti", "Ti", "Ti", "Ti", "P", "P", "P", "P", "P", "Al", "Al", "P", "Al", "Al", "Al", "Al", "Al", "P", "P", "P", "Al", "P", "P", "P", "P", "Al", "P", "Al", "Al", "Al", "Al", "Al", "Al", "Al", "P", "P", "P", "P", "Al", "P", "Al", "P", "Al", "P", "Al", "P", "Al", "P", "Al", "P", "Al", "P", "Al", "P", "Al", "P", "Al", "P", "Al", "P", "Al", "P", "Al", "P", "Al", "P", "Al", "P", "Al", "P", "Al", "P", "Al", "P", "Al", "P", "Al", "P", "Al", "P", "Al", "P", "Al", "P", "Al", "P", "Al", "P", "Al", "P", "Al", "P", "Al", "P", "P", "P", "P", "P", "Al", "Al", "Al", "Al", "Al", "Al", "P", "P", "Al", "Al", "P", "P", "Al", "Al", "Al", "P", "P", "P", "P", "Al", "P", "P", "P", "P", "P", "Al", "Ti", "Ti", "Ti", "Ti", "Ti", "Ti", "Ti", "Ti", "Ti", "Ti", "Ti", "Ti", "Ti", "Ti", "Ti", "Ti", "Ti", "Ti", "Cu", "Cu", "Cu", "Cu", "Cu", "Cu", "Cu", "Cu", "Cu", "Cu", "Cu", "Cu", "Cu", "Cu", "Cu", "Cu", "Cu", "Cu", "Ti", "Ti", "Ti", "Ti", "Ti", "Ti", "Ti", "Ti", "Ti", "Cu", "Cu", "Cu", "Cu", "Cu", "Cu", "Cu", "Cu", "Cu"], "cartesian_positions_angstrom": [[-0.493, 1.711, -18.887], [-3.15, 3.498, -18.831], [-5.708, 5.336, -18.838], [5.485, 4.71, -18.846], [-3.891, 7.825, -18.856], [1.2, 4.194, -18.818], [2.863, 6.586, -18.767], [-1.416, 6.011, -18.795], [0.327, 8.406, -18.766], [1.666, 2.018, -17.504], [-0.966, 3.813, -17.45], [5.096, 6.843, -17.442], [-3.561, 5.663, -17.427], [-0.118, 10.535, -17.382], [3.386, 4.44, -17.308], [0.693, 6.295, -17.311], [2.474, 8.746, -17.254], [-1.859, 8.147, -17.25], [-5.691, 5.516, -15.667], [-0.438, 1.741, -15.672], [-1.627, 5.925, -15.636], [1.184, 3.965, -15.647], [-2.853, 3.305, -15.59], [-4.033, 7.694, -15.464], [5.589, 4.92, -15.441], [0.298, 8.461, -15.436], [2.814, 6.644, -15.572], [3.348, 4.486, -14.761], [0.576, 6.108, -14.735], [2.601, 8.899, -14.625], [-1.886, 8.098, -14.277], [1.586, 1.865, -13.9], [-0.808, 4.137, -13.815], [-3.589, 5.202, -13.753], [5.776, 6.959, -13.554], [0.043, 10.9, -13.543], [3.614, 5.998, -12.883], [-1.88, 8.385, -11.84], [2.21, 8.064, -11.777], [1.874, 2.754, -11.675], [0.199, 9.518, -11.647], [-3.788, 4.194, -11.578], [-0.06, 4.08, -11.575], [-1.946, 2.695, -11.439], [3.835, 4.106, -11.498], [-1.933, 6.946, -9.841], [1.938, 6.862, -9.681], [-5.8, 6.855, -9.722], [-0.034, 5.551, -9.718], [5.804, 6.724, -9.606], [0.064, 10.888, -9.696], [-3.837, 5.538, -9.673], [3.817, 5.427, -9.558], [-1.92, 8.207, -7.805], [1.948, 8.214, -7.75], [1.91, 2.735, -7.764], [-1.922, 2.733, -7.742], [-0.008, 4.134, -7.784], [-3.849, 4.12, -7.757], [0.015, 9.571, -7.735], [3.862, 4.063, -7.662], [-3.862, 5.474, -5.815], [1.94, 6.845, -5.804], [0.002, -0.003, -5.808], [-1.927, 6.848, -5.834], [0.002, 5.47, -5.82], [-1.928, 1.372, -5.797], [3.872, 5.48, -5.785], [1.929, 1.368, -5.813], [-1.935, 8.208, -3.869], [-3.869, 4.104, -3.869], [1.935, 2.736, -3.869], [0.0, 9.576, -3.869], [1.935, 8.208, -3.869], [0.0, 4.104, -3.869], [-1.935, 2.736, -3.869], [3.869, 4.104, -3.869], [-7.738, 5.472, -1.935], [-1.935, 6.84, -1.935], [3.869, 5.472, -1.935], [1.935, 1.368, -1.935], [-3.869, 5.472, -1.935], [1.935, 6.84, -1.935], [0.0, 5.472, -1.935], [-1.935, 1.368, -1.935], [1.935, 2.736, 0.0], [0.0, 9.576, 0.0], [-1.935, 2.736, 0.0], [3.869, 4.104, 0.0], [-1.935, 8.208, 0.0], [-3.869, 4.104, 0.0], [1.935, 8.208, 0.0], [0.0, 4.104, 0.0], [3.869, 5.472, 1.935], [1.935, 1.368, 1.935], [0.0, 5.472, 1.935], [-1.935, 1.368, 1.935], [-7.738, 5.472, 1.935], [-1.935, 6.84, 1.935], [-3.869, 5.472, 1.935], [1.935, 6.84, 1.935], [-1.935, 2.736, 3.869], [3.869, 4.104, 3.869], [1.935, 8.208, 3.869], [0.0, 4.104, 3.869], [1.935, 2.736, 3.869], [0.0, 9.576, 3.869], [-1.935, 8.208, 3.869], [-3.869, 4.104, 3.869], [-0.008, 5.471, 5.795], [-1.938, 1.364, 5.82], [-3.873, 5.467, 5.801], [1.924, 6.842, 5.81], [3.862, 5.472, 5.818], [-5.802, 6.839, 5.797], [0.0, -0.004, 5.819], [-1.941, 6.84, 5.79], [-3.875, 4.087, 7.726], [-0.018, 4.088, 7.712], [-0.004, 9.6, 7.783], [3.861, 4.12, 7.779], [-1.936, 8.245, 7.69], [1.927, 2.74, 7.725], [1.922, 8.206, 7.75], [-1.95, 2.711, 7.779], [-3.882, 5.49, 9.625], [-0.016, 5.471, 9.62], [-1.946, 6.832, 9.568], [-5.828, 6.815, 9.624], [3.898, 5.453, 9.76], [-0.042, 10.956, 9.76], [1.944, 6.79, 9.673], [5.784, 6.886, 9.785], [-1.909, 8.185, 11.444], [1.93, 8.264, 11.483], [1.907, 2.717, 11.519], [-0.014, 4.096, 11.532], [-3.916, 4.22, 11.597], [-0.02, 9.587, 11.707], [3.852, 4.11, 11.759], [-1.998, 2.746, 11.808], [0.789, 5.13, 13.358], [5.416, 6.317, 13.416], [-5.935, 6.772, 13.452], [-1.902, 6.986, 13.502], [2.563, 7.71, 13.698], [-3.695, 5.377, 13.758], [-4.006, 8.157, 13.85], [1.454, 9.844, 13.891], [-1.574, 9.523, 13.932], [3.134, 5.431, 14.021], [0.315, 7.339, 14.524], [-2.932, 2.782, 14.686], [-0.319, 1.049, 14.701], [-1.215, 4.901, 14.722], [1.226, 3.298, 14.833], [-5.725, 6.544, 16.088], [-1.952, 7.293, 16.081], [5.185, 5.92, 16.114], [2.539, 7.87, 16.2], [0.01, 9.636, 16.19], [3.501, 3.668, 16.297], [-3.454, 4.78, 16.355], [0.918, 5.44, 16.4], [-0.884, 2.963, 16.554], [-0.275, 0.789, 17.67], [0.31, 7.538, 17.669], [-3.11, 2.589, 17.748], [1.375, 3.191, 17.74], [-1.297, 5.22, 17.754], [-5.63, 4.489, 17.756], [-2.087, 9.351, 17.752], [3.114, 5.777, 17.78], [-3.838, 6.962, 17.819], [5.308, 6.019, 18.955], [-0.859, 2.98, 19.067], [0.89, 5.369, 19.011], [0.014, 9.638, 19.033], [-5.959, 6.594, 19.002], [3.473, 3.615, 19.026], [2.469, 7.846, 18.975], [-3.439, 4.779, 19.018], [-1.725, 7.263, 19.029], [-2.128, 9.37, 20.435], [-0.357, 0.858, 20.417], [1.321, 3.257, 20.433], [0.407, 7.496, 20.428], [-5.587, 4.485, 20.444], [-3.842, 6.927, 20.467], [3.068, 5.739, 20.405], [-3.029, 2.657, 20.428], [-1.295, 5.106, 20.455], [5.24, 6.032, 21.82], [-0.859, 2.99, 21.862], [0.884, 5.374, 21.832], [0.011, 9.639, 21.843], [-5.943, 6.612, 21.872], [3.454, 3.574, 21.841], [2.557, 7.853, 21.848], [-3.454, 4.806, 21.874], [-1.725, 7.225, 21.889]]}}, {"contact_face": "(001)", "contact_strains_percent": [3.3, -4.1], "area_angstrom2": 105.9, "formula": "Al67Cu44P72Ti55", "electron_barrier_eV": 0.39, "hole_barrier_eV": 1.87, "interface_energy_J_per_m2": 0.41, "rough_electron_barriers_at_the_semiconductors_upper_and_lower_faces_from_the_field_in_its_middle_eV": [0.24, 0.54], "k_mesh": [4, 2, 1], "largest_force_eV_per_angstrom": 0.09, "relaxation_settled": true, "thickest_mixed_layer_angstrom": 1.9, "contact_atoms": 99, "contact_atoms_over_3.6_angstrom_from_the_semiconductors": 58, "structure_from_the_learned_potential": {"lattice_angstrom": [[-7.738, 5.472, 0.0], [-3.869, -10.944, 0.0], [0.573, -0.512, 39.507]], "species": ["Cu", "Cu", "Cu", "Cu", "Cu", "Cu", "Cu", "Cu", "Cu", "Cu", "Cu", "Ti", "Ti", "Ti", "Ti", "Ti", "Ti", "Ti", "Ti", "Ti", "Ti", "Ti", "Ti", "Ti", "Ti", "Ti", "Ti", "Ti", "Ti", "Ti", "Ti", "Ti", "Ti", "P", "P", "P", "P", "Al", "Al", "P", "P", "Al", "Al", "Al", "P", "Al", "Al", "P", "P", "Al", "Al", "Al", "P", "P", "P", "P", "P", "Al", "Al", "P", "P", "P", "Al", "Al", "Al", "Al", "Al", "Al", "Al", "Al", "P", "P", "P", "P", "P", "Al", "P", "Al", "P", "Al", "P", "Al", "P", "Al", "P", "Al", "P", "Al", "P", "Al", "P", "Al", "P", "Al", "P", "Al", "P", "Al", "P", "Al", "P", "Al", "P", "Al", "P", "Al", "P", "Al", "P", "Al", "P", "Al", "P", "Al", "P", "Al", "P", "Al", "P", "Al", "P", "Al", "P", "Al", "P", "Al", "P", "Al", "P", "Al", "P", "Al", "P", "Al", "P", "Al", "P", "Al", "P", "Al", "P", "Al", "P", "Al", "P", "P", "P", "P", "P", "P", "Al", "Al", "Al", "Al", "Al", "Al", "Al", "Al", "P", "Al", "P", "P", "Al", "P", "P", "Al", "P", "P", "Al", "Ti", "P", "Ti", "P", "Ti", "Ti", "Ti", "Ti", "Ti", "Ti", "Ti", "Ti", "Ti", "P", "Ti", "Ti", "Ti", "Ti", "Ti", "Ti", "Ti", "Ti", "Ti", "Ti", "Ti", "Cu", "Cu", "Cu", "Cu", "Cu", "Cu", "Cu", "Cu", "Cu", "Cu", "Cu", "Cu", "Cu", "Cu", "Cu", "Cu", "Cu", "Cu", "Cu", "Cu", "Cu", "Cu", "Ti", "Ti", "Ti", "Ti", "Ti", "Ti", "Ti", "Ti", "Ti", "Ti", "Ti", "Cu", "Cu", "Cu", "Cu", "Cu", "Cu", "Cu", "Cu", "Cu", "Cu", "Cu"], "cartesian_positions_angstrom": [[-3.318, 1.841, -18.826], [-1.613, -1.037, -18.772], [-5.827, -0.547, -18.739], [-7.608, 2.15, -18.675], [-9.034, -6.744, -18.676], [-4.707, -7.172, -18.654], [-10.693, -4.491, -18.64], [-4.021, -2.688, -18.66], [-6.474, -4.781, -18.572], [-2.274, -5.564, -18.617], [-8.25, -2.336, -18.544], [-5.433, 1.843, -17.521], [-3.652, -0.488, -17.448], [-5.137, -9.51, -17.42], [-6.894, -6.994, -17.308], [-4.319, -5.011, -17.2], [-7.851, -0.197, -17.162], [-1.896, -3.149, -17.17], [-7.299, 4.368, -17.15], [-6.103, -2.614, -17.071], [-8.665, -4.614, -17.087], [-10.431, -2.178, -17.056], [-5.495, -0.3, -15.591], [-7.239, 1.956, -15.6], [-3.477, 1.769, -15.565], [-1.836, -0.567, -15.558], [-9.05, -7.019, -15.551], [-5.014, -7.45, -15.49], [-6.363, -4.795, -15.402], [-3.912, -2.697, -15.363], [-8.333, -2.493, -15.339], [-2.237, -5.287, -15.342], [-10.969, -4.337, -15.264], [-1.564, -2.837, -14.705], [-8.638, -4.846, -14.505], [-2.808, -7.506, -14.393], [-6.099, -2.437, -14.345], [-7.483, 4.198, -13.993], [-7.59, -0.238, -13.89], [-5.454, 1.668, -13.79], [-5.55, -9.449, -13.732], [-7.062, -6.81, -13.739], [-3.638, -0.116, -13.507], [-4.425, -5.747, -13.468], [-2.897, -3.92, -13.302], [-5.812, -2.495, -11.799], [-9.733, -2.487, -11.818], [-7.768, -1.153, -11.664], [-7.695, 3.9, -11.635], [-5.731, 2.584, -11.564], [-5.717, -8.425, -11.506], [-2.019, -2.743, -11.437], [-7.647, -7.055, -11.49], [-3.836, -1.216, -11.46], [-3.984, -6.822, -11.414], [-9.648, -4.073, -9.944], [-5.814, -3.993, -9.853], [-7.652, 5.403, -9.755], [-7.694, -5.43, -9.763], [-5.807, 1.328, -9.593], [-1.971, -4.108, -9.554], [-1.856, 1.249, -9.571], [-7.77, 0.029, -9.608], [-3.934, -5.406, -9.564], [-3.861, 0.03, -9.498], [-9.689, -2.77, -7.85], [-5.822, -2.745, -7.786], [-5.789, -8.201, -7.72], [-5.778, 2.764, -7.715], [-1.909, -2.707, -7.666], [-7.715, -6.8, -7.793], [-7.698, 4.12, -7.752], [-7.761, -1.396, -7.742], [-3.868, -6.838, -7.704], [-3.877, -1.403, -7.661], [-3.874, 0.008, -5.77], [-5.804, -4.106, -5.836], [-7.738, -5.473, -5.817], [-5.802, 1.37, -5.805], [-7.728, 5.485, -5.805], [-1.918, -4.112, -5.779], [-3.864, -5.465, -5.781], [-1.94, 1.368, -5.798], [-7.734, -0.012, -5.802], [-9.669, -4.093, -5.858], [-5.804, -8.208, -3.869], [-3.869, -1.368, -3.869], [-5.804, -2.736, -3.869], [-7.738, -6.84, -3.869], [-9.673, -2.736, -3.869], [-7.738, 4.104, -3.869], [-1.935, -2.736, -3.869], [-3.869, -6.84, -3.869], [-5.804, 2.736, -3.869], [-7.738, -1.368, -3.869], [-3.869, -5.472, -1.935], [-1.935, 1.368, -1.935], [-3.869, 0.0, -1.935], [-5.804, -4.104, -1.935], [-7.738, 0.0, -1.935], [-9.673, -4.104, -1.935], [-7.738, 5.472, -1.935], [-1.935, -4.104, -1.935], [-7.738, -5.472, -1.935], [-5.804, 1.368, -1.935], [-1.935, -2.736, 0.0], [-3.869, -6.84, 0.0], [-5.804, -8.208, 0.0], [-3.869, -1.368, 0.0], [-5.804, 2.736, 0.0], [-7.738, -1.368, 0.0], [-9.673, -2.736, 0.0], [-7.738, 4.104, 0.0], [-5.804, -2.736, 0.0], [-7.738, -6.84, 0.0], [-7.738, 5.472, 1.935], [-1.935, -4.104, 1.935], [-3.869, -5.472, 1.935], [-1.935, 1.368, 1.935], [-7.738, -5.472, 1.935], [-5.804, 1.368, 1.935], [-7.738, 0.0, 1.935], [-9.673, -4.104, 1.935], [-3.869, 0.0, 1.935], [-5.804, -4.104, 1.935], [-9.673, -2.736, 3.869], [-7.738, 4.104, 3.869], [-1.935, -2.736, 3.869], [-3.869, -6.84, 3.869], [-5.804, -2.736, 3.869], [-7.738, -6.84, 3.869], [-5.804, 2.736, 3.869], [-7.738, -1.368, 3.869], [-5.804, -8.208, 3.869], [-3.869, -1.368, 3.869], [-7.755, 0.015, 5.756], [-9.696, -4.124, 5.83], [-7.748, 5.437, 5.824], [-1.924, -4.074, 5.855], [-3.866, -0.016, 5.786], [-5.808, -4.109, 5.8], [-7.755, -5.473, 5.792], [-5.804, 1.35, 5.815], [-3.849, -5.448, 5.772], [-1.937, 1.355, 5.805], [-7.788, -1.409, 7.653], [-3.857, -6.831, 7.704], [-3.834, -1.409, 7.726], [-7.786, -6.811, 7.763], [-7.72, 4.083, 7.82], [-5.818, -8.127, 7.65], [-5.829, -2.711, 7.696], [-5.785, 2.704, 7.747], [-9.716, -2.779, 7.763], [-1.918, -2.775, 7.856], [-7.857, 0.061, 9.432], [-3.745, 0.077, 9.535], [-3.943, -5.426, 9.594], [-5.934, -4.151, 9.552], [-7.637, 5.431, 9.783], [-5.616, -9.484, 9.599], [-5.798, 1.272, 9.708], [-7.878, -5.602, 9.84], [-9.697, -3.933, 9.893], [-1.986, -4.081, 9.924], [-6.08, -7.513, 10.9], [-6.849, 3.7, 11.272], [-3.124, -1.259, 11.413], [-5.723, -2.689, 11.393], [-4.69, 2.763, 11.477], [-7.376, -1.004, 11.48], [-3.666, -8.593, 11.734], [-4.306, -6.21, 11.868], [-7.451, 1.468, 11.954], [-5.14, -0.106, 11.987], [-8.405, -3.093, 11.982], [-2.506, 1.015, 12.131], [-9.753, -5.277, 12.274], [-6.498, -5.162, 12.252], [-9.621, -0.509, 12.306], [-3.352, -3.494, 12.283], [-1.027, -1.368, 12.499], [-8.129, -6.84, 13.401], [-5.827, -7.638, 13.625], [-7.376, -0.6, 13.954], [-6.639, 3.619, 13.942], [-4.772, 1.557, 14.019], [-3.215, -1.008, 13.981], [-4.378, -10.128, 14.091], [-5.637, -3.08, 14.041], [-9.98, -2.721, 14.085], [-1.423, -3.703, 14.147], [-3.855, -5.481, 14.171], [-8.023, -4.665, 14.434], [-2.66, 1.279, 15.391], [-1.028, -1.416, 15.464], [-5.318, -0.832, 15.461], [-9.5, -0.622, 15.517], [-3.498, -3.08, 15.53], [-6.983, 1.524, 15.467], [-5.944, -5.528, 15.538], [-7.694, -2.518, 15.625], [-10.145, -5.19, 15.577], [-4.128, -7.595, 15.665], [-8.27, -7.193, 15.642], [-9.812, -2.947, 16.773], [-4.464, -9.982, 16.765], [-6.633, 3.646, 16.734], [-1.423, -3.808, 16.774], [-3.77, -5.318, 16.796], [-6.226, -7.608, 16.824], [-3.127, -0.859, 16.689], [-5.648, -3.271, 16.72], [-7.977, -4.952, 16.94], [-4.85, 1.4, 16.723], [-7.393, -0.461, 16.817], [-9.513, -0.542, 18.185], [-4.104, -7.802, 18.257], [-10.142, -5.006, 18.213], [-1.033, -1.42, 18.084], [-3.47, -3.19, 18.182], [-5.87, -5.356, 18.202], [-2.727, 1.225, 18.105], [-5.27, -0.914, 18.082], [-7.689, -2.792, 18.274], [-8.389, -7.328, 18.205], [-7.034, 1.605, 18.187], [-9.796, -2.85, 19.672], [-4.502, -10.151, 19.517], [-6.674, 3.782, 19.564], [-1.431, -3.843, 19.57], [-3.767, -5.399, 19.62], [-6.27, -7.449, 19.579], [-3.114, -0.897, 19.472], [-5.597, -3.211, 19.598], [-7.972, -5.026, 19.62], [-4.909, 1.259, 19.452], [-7.341, -0.546, 19.606]]}, "structure_relaxed_in_r2scan": {"lattice_angstrom": [[-7.738, 5.472, 0.0], [-3.869, -10.944, 0.0], [0.586, -0.5, 39.489]], "species": ["Cu", "Cu", "Cu", "Cu", "Cu", "Cu", "Cu", "Cu", "Cu", "Cu", "Cu", "Ti", "Ti", "Ti", "Ti", "Ti", "Ti", "Ti", "Ti", "Ti", "Ti", "Ti", "Ti", "Ti", "Ti", "Ti", "Ti", "Ti", "Ti", "Ti", "Ti", "Ti", "Ti", "P", "P", "P", "P", "Al", "Al", "P", "P", "Al", "Al", "Al", "P", "Al", "Al", "P", "P", "Al", "Al", "Al", "P", "P", "P", "P", "P", "Al", "Al", "P", "P", "P", "Al", "Al", "Al", "Al", "Al", "Al", "Al", "Al", "P", "P", "P", "P", "P", "Al", "P", "Al", "P", "Al", "P", "Al", "P", "Al", "P", "Al", "P", "Al", "P", "Al", "P", "Al", "P", "Al", "P", "Al", "P", "Al", "P", "Al", "P", "Al", "P", "Al", "P", "Al", "P", "Al", "P", "Al", "P", "Al", "P", "Al", "P", "Al", "P", "Al", "P", "Al", "P", "Al", "P", "Al", "P", "Al", "P", "Al", "P", "Al", "P", "Al", "P", "Al", "P", "Al", "P", "Al", "P", "Al", "P", "Al", "P", "Al", "P", "P", "P", "P", "P", "P", "Al", "Al", "Al", "Al", "Al", "Al", "Al", "Al", "P", "Al", "P", "P", "Al", "P", "P", "Al", "P", "P", "Al", "Ti", "P", "Ti", "P", "Ti", "Ti", "Ti", "Ti", "Ti", "Ti", "Ti", "Ti", "Ti", "P", "Ti", "Ti", "Ti", "Ti", "Ti", "Ti", "Ti", "Ti", "Ti", "Ti", "Ti", "Cu", "Cu", "Cu", "Cu", "Cu", "Cu", "Cu", "Cu", "Cu", "Cu", "Cu", "Cu", "Cu", "Cu", "Cu", "Cu", "Cu", "Cu", "Cu", "Cu", "Cu", "Cu", "Ti", "Ti", "Ti", "Ti", "Ti", "Ti", "Ti", "Ti", "Ti", "Ti", "Ti", "Cu", "Cu", "Cu", "Cu", "Cu", "Cu", "Cu", "Cu", "Cu", "Cu", "Cu"], "cartesian_positions_angstrom": [[-3.332, 1.774, -18.801], [-1.601, -0.974, -18.754], [-5.837, -0.526, -18.749], [-7.614, 2.109, -18.668], [-9.026, -6.77, -18.669], [-4.726, -7.22, -18.647], [-10.72, -4.484, -18.627], [-4.048, -2.748, -18.662], [-6.488, -4.822, -18.576], [-2.287, -5.531, -18.625], [-8.263, -2.363, -18.553], [-5.439, 1.821, -17.486], [-3.675, -0.544, -17.423], [-5.159, -9.524, -17.367], [-6.899, -7.034, -17.279], [-4.338, -5.063, -17.169], [-7.873, -0.2, -17.196], [-1.931, -3.148, -17.196], [-7.302, 4.347, -17.173], [-6.107, -2.627, -17.089], [-8.66, -4.62, -17.105], [-10.428, -2.19, -17.066], [-5.516, -0.293, -15.586], [-7.262, 1.92, -15.575], [-3.498, 1.766, -15.57], [-1.848, -0.589, -15.552], [-9.086, -7.052, -15.562], [-4.998, -7.429, -15.474], [-6.376, -4.832, -15.426], [-3.918, -2.662, -15.399], [-8.33, -2.5, -15.364], [-2.208, -5.283, -15.367], [-10.98, -4.354, -15.287], [-1.594, -2.841, -14.712], [-8.658, -4.888, -14.518], [-2.772, -7.508, -14.395], [-6.112, -2.422, -14.272], [-7.509, 4.194, -13.985], [-7.593, -0.289, -13.844], [-5.434, 1.726, -13.797], [-5.522, -9.456, -13.756], [-7.119, -6.816, -13.767], [-3.639, -0.069, -13.492], [-4.368, -5.722, -13.519], [-2.847, -3.965, -13.245], [-5.826, -2.479, -11.8], [-9.744, -2.456, -11.841], [-7.783, -1.15, -11.619], [-7.675, 3.908, -11.626], [-5.712, 2.584, -11.563], [-5.721, -8.438, -11.536], [-1.994, -2.724, -11.435], [-7.636, -7.05, -11.504], [-3.832, -1.223, -11.48], [-4.008, -6.818, -11.436], [-9.648, -4.061, -9.947], [-5.817, -3.981, -9.858], [-7.643, 5.413, -9.763], [-7.692, -5.424, -9.787], [-5.797, 1.334, -9.584], [-1.976, -4.096, -9.549], [-1.852, 1.256, -9.576], [-7.77, 0.049, -9.603], [-3.94, -5.404, -9.594], [-3.852, 0.03, -9.523], [-9.688, -2.766, -7.871], [-5.822, -2.736, -7.803], [-5.793, -8.192, -7.736], [-5.773, 2.772, -7.719], [-1.91, -2.7, -7.671], [-7.715, -6.787, -7.799], [-7.698, 4.125, -7.754], [-7.763, -1.391, -7.741], [-3.869, -6.834, -7.718], [-3.876, -1.395, -7.666], [-3.874, 0.013, -5.78], [-5.804, -4.097, -5.836], [-7.737, -5.468, -5.824], [-5.803, 1.376, -5.801], [-7.726, 5.487, -5.813], [-1.92, -4.11, -5.777], [-3.866, -5.466, -5.794], [-1.938, 1.375, -5.801], [-7.735, -0.011, -5.808], [-9.67, -4.082, -5.858], [-5.804, -8.208, -3.869], [-3.869, -1.368, -3.869], [-5.804, -2.736, -3.869], [-7.738, -6.84, -3.869], [-9.673, -2.736, -3.869], [-7.738, 4.104, -3.869], [-1.935, -2.736, -3.869], [-3.869, -6.84, -3.869], [-5.804, 2.736, -3.869], [-7.738, -1.368, -3.869], [-3.869, -5.472, -1.935], [-1.935, 1.368, -1.935], [-3.869, 0.0, -1.935], [-5.804, -4.104, -1.935], [-7.738, 0.0, -1.935], [-9.673, -4.104, -1.935], [-7.738, 5.472, -1.935], [-1.935, -4.104, -1.935], [-7.738, -5.472, -1.935], [-5.804, 1.368, -1.935], [-1.935, -2.736, 0.0], [-3.869, -6.84, 0.0], [-5.804, -8.208, 0.0], [-3.869, -1.368, 0.0], [-5.804, 2.736, 0.0], [-7.738, -1.368, 0.0], [-9.673, -2.736, 0.0], [-7.738, 4.104, 0.0], [-5.804, -2.736, 0.0], [-7.738, -6.84, 0.0], [-7.738, 5.472, 1.935], [-1.935, -4.104, 1.935], [-3.869, -5.472, 1.935], [-1.935, 1.368, 1.935], [-7.738, -5.472, 1.935], [-5.804, 1.368, 1.935], [-7.738, 0.0, 1.935], [-9.673, -4.104, 1.935], [-3.869, 0.0, 1.935], [-5.804, -4.104, 1.935], [-9.673, -2.736, 3.869], [-7.738, 4.104, 3.869], [-1.935, -2.736, 3.869], [-3.869, -6.84, 3.869], [-5.804, -2.736, 3.869], [-7.738, -6.84, 3.869], [-5.804, 2.736, 3.869], [-7.738, -1.368, 3.869], [-5.804, -8.208, 3.869], [-3.869, -1.368, 3.869], [-7.76, 0.025, 5.771], [-9.696, -4.12, 5.819], [-7.749, 5.438, 5.835], [-1.931, -4.059, 5.861], [-3.864, -0.014, 5.805], [-5.808, -4.096, 5.801], [-7.755, -5.471, 5.813], [-5.804, 1.356, 5.821], [-3.854, -5.442, 5.791], [-1.938, 1.362, 5.801], [-7.788, -1.406, 7.656], [-3.865, -6.826, 7.713], [-3.831, -1.36, 7.768], [-7.8, -6.829, 7.761], [-7.729, 4.081, 7.814], [-5.822, -8.134, 7.666], [-5.816, -2.695, 7.717], [-5.805, 2.689, 7.787], [-9.72, -2.774, 7.764], [-1.931, -2.77, 7.891], [-7.875, -0.022, 9.5], [-3.726, 0.133, 9.613], [-3.928, -5.425, 9.609], [-5.956, -4.213, 9.503], [-7.611, 5.407, 9.796], [-5.547, -9.474, 9.606], [-5.838, 1.239, 9.722], [-7.922, -5.614, 9.847], [-9.68, -3.928, 9.862], [-1.988, -4.106, 9.947], [-6.11, -7.544, 10.886], [-6.845, 3.693, 11.26], [-3.086, -1.3, 11.413], [-5.626, -2.683, 11.259], [-4.703, 2.74, 11.451], [-7.323, -1.032, 11.566], [-3.678, -8.667, 11.648], [-4.295, -6.311, 11.845], [-7.464, 1.458, 11.918], [-5.118, -0.11, 11.998], [-8.365, -3.112, 11.947], [-2.52, 0.996, 12.113], [-9.695, -5.261, 12.273], [-6.456, -5.158, 12.174], [-9.61, -0.454, 12.237], [-3.317, -3.515, 12.29], [-0.996, -1.319, 12.522], [-8.096, -6.857, 13.347], [-5.821, -7.646, 13.614], [-7.391, -0.553, 13.983], [-6.605, 3.635, 13.91], [-4.795, 1.549, 13.991], [-3.214, -1.03, 13.953], [-4.367, -10.072, 14.063], [-5.649, -3.059, 13.957], [-9.983, -2.684, 13.993], [-1.42, -3.658, 14.144], [-3.869, -5.472, 14.112], [-7.973, -4.674, 14.397], [-2.669, 1.232, 15.373], [-1.006, -1.381, 15.434], [-5.304, -0.819, 15.434], [-9.51, -0.58, 15.483], [-3.531, -3.119, 15.488], [-6.991, 1.572, 15.475], [-5.931, -5.556, 15.521], [-7.713, -2.516, 15.572], [-10.137, -5.144, 15.533], [-4.13, -7.628, 15.618], [-8.263, -7.208, 15.598], [-9.815, -2.915, 16.732], [-4.466, -9.998, 16.755], [-6.622, 3.697, 16.713], [-1.431, -3.763, 16.761], [-3.783, -5.347, 16.763], [-6.224, -7.643, 16.781], [-3.114, -0.908, 16.664], [-5.67, -3.271, 16.682], [-7.983, -4.962, 16.902], [-4.846, 1.402, 16.705], [-7.388, -0.46, 16.779], [-9.51, -0.518, 18.155], [-4.093, -7.787, 18.224], [-10.137, -4.989, 18.2], [-1.024, -1.405, 18.082], [-3.486, -3.208, 18.159], [-5.876, -5.376, 18.19], [-2.734, 1.195, 18.093], [-5.262, -0.922, 18.058], [-7.696, -2.784, 18.236], [-8.372, -7.324, 18.176], [-7.026, 1.618, 18.165], [-9.793, -2.829, 19.654], [-4.501, -10.1, 19.513], [-6.653, 3.764, 19.553], [-1.417, -3.794, 19.554], [-3.779, -5.426, 19.604], [-6.263, -7.505, 19.557], [-3.116, -0.94, 19.468], [-5.61, -3.215, 19.587], [-7.98, -5.031, 19.61], [-4.906, 1.284, 19.444], [-7.346, -0.553, 19.559]]}}], "notes_on_the_results": {"notes": ["in cells 1, 2 and 3 the two interfaces together are rich in the semiconductor's anions, as the search could choose among a face's endings and add atoms; a real contact with fewer to draw on could have another barrier", "in 2 of its 3 cells the two crystals have mixed, so the interface isn't abrupt: the barrier there is that of the mixed layer found, and not of the contact's own crystal and face, and the interface energy includes the heat of that reaction, as far as this thin cell and short search let it go", "the search could add or remove atoms at the chemical potentials given, as if from a reservoir, and the interface energy includes what that gained; had the two crystals been their only source, with pure elements left over, the same cells would give 0.89 J/m², or less if those elements reacted in turn"]}, "run_times": ["structure search with the learned potential PET-MAD, 3 runs (201 to 244 atoms): 1,339 to 1,730 s each on 16 vCPUs (AMD EPYC).", "r²SCAN relaxation in our DFT code (244 atoms): 209 s on 60 vCPUs (AMD EPYC).", "r²SCAN single point in our DFT code (244 atoms): 1,047 s on 60 vCPUs (Intel Xeon).", "r²SCAN relaxation in our DFT code, 2 runs (201 to 238 atoms): 222 to 403 s each on 16 vCPUs (AMD EPYC).", "r²SCAN single point in our DFT code, 2 runs (201 to 238 atoms): 127 to 258 s each on 60 vCPUs (AMD EPYC)."]}